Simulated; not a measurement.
{"what": "the Al 2p, N 1s, O 1s and Zr 3d XPS lines at a defect", "defect": "Al in place of Ti", "place": "in the electrode's outer plane at interface 1", "stack": "orthorhombic Hf₀.₅Zr₀.₅O₂ between TiN(111) electrodes", "series": ["XPS lines: The electrode's outermost Ti site at interface 1, in a stack of orthorhombic Hf₀.₅Zr₀.₅O₂ between TiN(111) electrodes, by what takes it"], "model": "The clean cell has 356 atoms and an area of 160 Å², with sides of 15.2 and 10.5 Å. It repeats the electrode and the oxide with no vacuum, so it's a shorted capacitor with two interfaces, whose outer planes of metal are 17.9 Å apart. The electrode is 7 atomic planes of rock-salt TiN(111), ending in Ti. It's strained by +1.6% and +1.3% in the plane, to fit the oxide, which has r²SCAN's lattice. The oxide has its exact formula, with no further oxygen for the electrode. Its interior is polarised across the layers, from interface 2 towards interface 1, and its planes of Hf and Zr alternate. From interface 1 to 2, its planes of 12 cations have 12, 24, 24, 24, 24, 24 and 12 O atoms before, between and after them. The learned potential PET-MAD annealed its faces from 2200 K, with springs that kept the electrode whole and the layers from mixing. r²SCAN took the lowest of 3 such stacks, tried 28 local disturbances on it (none of the last round lowered it by over 0.06 eV), and relaxed its atoms and period. It is one model, and a real interface has many structures.", "method": "XPS binding energies by ΔSCF in VASP 6.6.1, with plane waves to 420 eV and PAW potentials, in the meta-GGA r²SCAN, the meta-GGA LAK and the GGA PBEsol, each self-consistent. A binding energy is the total energy with one core electron taken from one atom, less the ground state's, with the atoms held. The valence electrons relax about the hole. The hole is spherical and has no spin, and the other core electrons are frozen, so there are no multiplets, spin–orbit splittings, satellites or widths. The structures were relaxed beforehand in our DFT code's r²SCAN. The runs have the one k-point (¼, ¼, 0), 0.2 eV of Gaussian smearing and no spin. The electron goes to the Fermi level, so the cell stays neutral. The hole's periodic images are removed by this study's own model of a Gaussian charge between grounded plates, with the oxide's calculated optical permittivity. The metal's electrons screen the hole, partly on its own atom, whose gain is counted in the bands within about 1 eV of the Fermi level. Holes are made only in the metal and within about 5.5 Å of it, since in so small a cell a further one and its images can pull the oxide's conduction band down to the Fermi level. The defect has the lowest form that a search found near its site, from starts that were built by rule or proposed by learned potentials. It's named as it was built, and its bonds show what it became. Only a few of the added and near atoms have a hole. Most near ones were picked for a bond to an added atom or for the largest change of their potential in our DFT code, so they aren't typical. The Fermi level sets its charge. Its own images are removed by that model too, with the static permittivity and a charge that is fitted to the far atoms' levels. The PAW files are Al_GW, Hf_sv_GW, N, O, Ti_sv and Zr_sv. Where mixing didn't settle, a run went on by direct minimisation, and any error from FEXCP is that first try's.", "known_errors": "Against measurements, this study's HSE06 values (r²SCAN's at metals) were off on average by 0.32 eV (28.4%) in 55 shifts of atoms at interfaces or defects (with the right sign in 50 of the 51 of 0.3 eV or more), 0.33 eV (12.1%) in 16 shifts between layers (with the right sign in 16 of the 16 of 0.3 eV or more) and 0.42 eV (42% of a typical shift of 1 eV) in 38 lines counted from another element's or from a metal's Fermi level. Our marks are 25% with nine right signs in ten for each of the first two groups, and 0.5 eV for the third. By those, the first misses. Without GeO₂'s values, whose miss led us to change Ge's PAW file, the first group was 0.29 eV (26.6%) off, and the first misses. 49 more measured values have no calculated one. A measured peak's assignment to a bonding is itself often inferred, and some were measured on another shell, as Ga's and Ge's 3d. Of the shifts in the first two groups, O's 12 were 0.50 eV (32.1%) off. As a test of the frozen core, HSE06's shifts between gas molecules were set against all-electron ΔSCF in PySCF: Al 2p was, on average over 2 shifts, 0.15 eV (12%) off; N 1s was, on average over 5 shifts, 0.07 eV (2%) off; O 1s was, on average over 15 shifts, 0.02 eV (1%) off; Zr 3d was, in one shift, 0.09 eV (4%) too large. The oxide's binding energies include this model's interface dipole, and are probably too high: against 18 measurements, such stacks' barriers for electrons in our DFT code's HSE06 were 0.8 eV off on average (25%) with oxidised interfaces and 1.3 eV (42%) with stoichiometric ones, mostly too low. In r²SCAN, in two stacks on Ru, a 4 × 4 mesh of k-points lowered the metal's line by 0.12 to 0.13 eV, which can be most of a metal atom's shift, and six of the oxide's by up to 0.06 eV (6% of a shift of 1 eV). In four stacks, twice the area moved eight of the oxide's lines by −0.07 to +0.12 eV. It raised most those whose hole draws part of an electron into the oxide, as happens where the barrier is low. ", "notes": ["With the defect, N117 lies 2.9 Å from its own site in the clean stack; 8 bonds beyond the defect's own atoms have formed or broken, so the changes include a rearrangement of the stack.", "No value is given where the hole and its periodic images pull an empty level of the oxide down to the Fermi level, and so draw electrons from the metal, which sudden photoemission need not do. That is so in r²SCAN, LAK and PBEsol for Zr302 in the clean stack, Zr298 in the clean stack, Zr308 in the clean stack and O173 in the clean stack.", "A hole within 3.5 Å of the metal can take much of an electron from it. Its value is then that of this well-screened state, which lies up to about 1 eV under the poorly screened one, may hold only part of the line's intensity, and doesn't count in a mean line. That is so in r²SCAN, LAK and PBEsol for Zr162 in the clean stack and Zr162 with the defect.", "With spin, our DFT code's r²SCAN gives some of the clean stack's atoms moments of up to 0.3 μB, which these runs lack."], "conventions": "A shift is positive where the binding energy is higher, and counts from a layer's mean line in the clean stack: N 1s from that of the electrode and O 1s and Zr 3d from that of the orthorhombic Hf₀.₅Zr₀.₅O₂. A mean line is that of the layer's regular inner atoms, with their mean initial state and the mean screening of up to three of them. In the oxide they are those 3 to 5.5 Å from the metal, which screens them more than it would a thick film, and so unevenly that this zero is uncertain by a few tenths of an eV. A shift's initial-state part is that of the core's Kohn–Sham level in the ground state, and its final-state part is the rest, which comes from how the hole is screened. Each binding energy is calculated as a difference from the same line in a gas, and put on an absolute scale by the measured Al 2p at 79.33 eV in Al(C₅H₇O₂)₃ (as given in Schaaf, Lawrence Berkeley Laboratory preprint LBL-4176, 1975, on an old scale that is probably about 0.2 eV low), N 1s at 405.56 eV in NH₃ (as given in Huang, J. Chem. Theory Comput., 20, 7990, 2024) and O 1s at 539.9 eV in H₂O (as given in Huang, J. Chem. Theory Comput., 20, 7990, 2024). A shift uses no measured value. Bader charges are our DFT code's, in r²SCAN, without the hole. Atoms keep their numbers in the clean stack. A depth counts from the plane that divides two layers, which an interface's own atoms can lie on either side of. Added atoms follow the last. A change is an atom's binding energy with the defect, less its own in the clean stack. Places in Å count from the defect's centre, with z across the layers.", "mean_lines_of_the_clean_stack": [{"line": "N 1s", "layer": "electrode", "inner_atoms": 20, "of_which_a_hole_counts_in_the_mean": 1, "shift_eV": "the zero", "N 1s binding energy from the Fermi level, eV": {"r²SCAN": 397.06, "LAK": 396.99, "PBEsol": 397.32}, "standard_deviation_of_their_initial_state_shifts_in_PBEsol_eV": 0.02}, {"line": "Zr 3d", "layer": "orthorhombic Hf₀.₅Zr₀.₅O₂", "inner_atoms": 12, "of_which_a_hole_counts_in_the_mean": 0, "shift_eV": "the zero", "standard_deviation_of_their_initial_state_shifts_in_PBEsol_eV": 0.06}, {"line": "O 1s", "layer": "orthorhombic Hf₀.₅Zr₀.₅O₂", "inner_atoms": 48, "of_which_a_hole_counts_in_the_mean": 2, "shift_eV": "the zero", "O 1s binding energy from the Fermi level, eV": {"r²SCAN": 531.57, "LAK": 531.51, "PBEsol": 531.63}, "standard_deviation_of_their_initial_state_shifts_in_PBEsol_eV": 0.22, "part of the line that is screening by the other layers, in the continuum model, eV": -0.34}], "the_same_atoms_in_the_clean_stack": [{"atom": "N117", "place": "1.1 Å into the electrode from the electrode's outer plane at interface 1", "bonds_angstrom": {"Ti137": 2.051, "Ti134": 2.061, "Ti96": 2.093, "Ti138": 2.109, "Ti99": 2.112, "Ti95": 2.13}, "bader_charge": -1.91, "N 1s shift, eV": {"r²SCAN": 0.4, "LAK": 0.39, "PBEsol": 0.38}, "parts_of_PBEsol's_shift_eV": {"initial_state": 0.24, "final_state": 0.14}, "N 1s binding energy from the Fermi level, eV": {"r²SCAN": 397.46, "LAK": 397.38, "PBEsol": 397.69}}, {"atom": "O146", "place": "1.4 Å outside the electrode's outer plane at interface 1", "bonds_angstrom": {"Ti133": 2.101, "Zr157": 2.164, "Ti134": 2.242, "Ti137": 2.306, "Zr158": 2.419}, "bader_charge": -1.44, "O 1s shift, eV": {"r²SCAN": -0.24, "LAK": -0.26, "PBEsol": -0.21}, "parts_of_PBEsol's_shift_eV": {"initial_state": 0.4, "final_state": -0.61}, "O 1s binding energy from the Fermi level, eV": {"r²SCAN": 531.32, "LAK": 531.25, "PBEsol": 531.42}}, {"atom": "Zr162", "place": "2.7 Å into the orthorhombic Hf₀.₅Zr₀.₅O₂ from the electrode's outer plane at interface 1", "bonds_angstrom": {"O175": 2.08, "O186": 2.145, "O171": 2.185, "O185": 2.271, "O149": 2.689, "Ti138": 2.952, "Ti137": 3.455, "Ti121": 3.531}, "bader_charge": 1.71, "Zr 3d binding energy from the Fermi level, less that of gaseous ZrF₄ from the vacuum, eV": {"r²SCAN": -10.1, "LAK": -10.09, "PBEsol": -9.9}, "its_gain_of_electrons_with_the_hole_in_r²SCAN": 1.08}], "with_the_defect": [{"place": "in the electrode's outer plane at interface 1", "new_bonds_angstrom": {"N116–Al357": 2.3, "N117–Ti139": 2.15, "N117–Zr159": 2.15, "N117–Zr162": 2.19, "N120–Al357": 1.98, "Ti134–Al357": 3.1, "Ti138–Al357": 2.98, "Zr157–Al357": 2.99, "Zr162–Al357": 3.12}, "broken_bonds_angstrom": {"Ti95–N117": 4.75, "Ti96–N117": 3.69, "Ti99–N117": 4.79, "Ti121–O151": 3.21, "Zr162–O185": 2.98}, "atoms_with_a_hole": [{"atom": "Al357", "which": "added", "place": "in the electrode's outer plane at interface 1", "bonds_angstrom": {"N120": 1.979, "N116": 2.295, "Ti138": 2.983, "Zr157": 2.993, "Ti134": 3.099, "Zr162": 3.12}, "bader_charge": 0.29, "Al 2p binding energy from the Fermi level, eV": {"r²SCAN": 73.28, "LAK": 73.28, "PBEsol": 73.51}}, {"atom": "N117", "which": "3.6 Å from the defect's centre", "place": "1.3 Å outside the electrode's outer plane at interface 1", "bonds_angstrom": {"Ti138": 2.105, "Ti134": 2.145, "Ti139": 2.147, "Zr159": 2.153, "Zr162": 2.187}, "bader_charge": -1.83, "N 1s shift, eV": {"r²SCAN": 0.04, "LAK": 0.01, "PBEsol": 0.02}, "parts_of_PBEsol's_shift_eV": {"initial_state": -0.08, "final_state": 0.1}, "N 1s binding energy from the Fermi level, eV": {"r²SCAN": 397.11, "LAK": 397.0, "PBEsol": 397.34}, "change_eV": {"r²SCAN": -0.35, "LAK": -0.38, "PBEsol": -0.36}, "parts_of_PBEsol's_change_eV": {"initial_state": -0.32, "final_state": -0.04}}, {"atom": "O146", "which": "2.9 Å from the defect's centre", "place": "1.6 Å into the orthorhombic Hf₀.₅Zr₀.₅O₂ from the electrode's outer plane at interface 1", "bonds_angstrom": {"Ti133": 2.124, "Zr158": 2.129, "Zr157": 2.167, "Ti134": 2.319}, "bader_charge": -1.4, "O 1s shift, eV": {"r²SCAN": -0.6, "LAK": -0.61, "PBEsol": -0.56}, "parts_of_PBEsol's_shift_eV": {"initial_state": -0.03, "final_state": -0.53}, "O 1s binding energy from the Fermi level, eV": {"r²SCAN": 530.97, "LAK": 530.9, "PBEsol": 531.07}, "its_gain_of_electrons_with_the_hole_in_r²SCAN": -0.01, "change_eV": {"r²SCAN": -0.35, "LAK": -0.36, "PBEsol": -0.35}, "parts_of_PBEsol's_change_eV": {"initial_state": -0.44, "final_state": 0.09}}, {"atom": "Zr162", "which": "bonded to the added Al", "place": "2.5 Å into the orthorhombic Hf₀.₅Zr₀.₅O₂ from the electrode's outer plane at interface 1", "bonds_angstrom": {"O175": 2.177, "O186": 2.186, "N117": 2.187, "O171": 2.204, "O149": 2.742, "Al357": 3.12}, "bader_charge": 1.93, "Zr 3d binding energy from the Fermi level, less that of gaseous ZrF₄ from the vacuum, eV": {"r²SCAN": -10.37, "LAK": -10.38, "PBEsol": -10.13}, "its_gain_of_electrons_with_the_hole_in_r²SCAN": 1.1, "change_eV": {"r²SCAN": -0.27, "LAK": -0.29, "PBEsol": -0.23}, "parts_of_PBEsol's_change_eV": {"initial_state": -0.28, "final_state": 0.05}}], "near_atoms_angstrom": {"Al357": [0.0, 0.0, 0.0], "N120": [1.31, -0.88, -1.2], "N116": [-1.68, -0.92, -1.26], "Ti121": [2.88, 0.08, -0.22], "O146": [-2.29, 0.93, 1.52], "Ti140": [1.32, -2.62, -0.07], "Ti138": [1.27, 2.69, -0.17], "Ti99": [1.35, 0.79, -2.54], "Zr157": [-1.56, -0.92, 2.38], "Ti98": [-0.21, -1.77, -2.42], "Ti136": [-1.7, -2.57, -0.11], "Ti134": [-1.75, 2.56, -0.03], "Zr162": [0.77, 1.85, 2.39], "Ti95": [-1.78, 0.76, -2.45], "Ti133": [-3.21, -0.07, -0.11], "N101": [2.8, 1.75, -1.3], "N117": [-0.18, 3.4, 1.17]}, "PBEsol's initial-state changes of the near atoms' lines, with no hole, eV": {"N120 1s": 0.02, "N116 1s": -0.06, "Ti121 2p": -0.38, "O146 1s": -0.44, "Ti140 2p": 0.14, "Ti138 2p": -0.19, "Ti99 2p": -0.21, "Zr157 3d": 0.14, "Ti98 2p": 0.02, "Ti136 2p": -0.04, "Ti134 2p": 0.07, "Zr162 3d": -0.28, "Ti95 2p": -0.15, "Ti133 2p": 0.05, "N101 1s": 0.06, "N117 1s": -0.32}}], "agreement_of_the_functionals_on_the_changes": {"margin": 0.1, "all methods": {"on_each_atom's_sign": {"agree": 3, "disagree": 0}, "on_each_pair's_order": {"agree": 0, "disagree": 0, "too_close_to_tell": 3}}, "LAK against r²SCAN": {"on_each_atom's_sign": {"agree": 3, "disagree": 0}, "on_each_pair's_order": {"agree": 0, "disagree": 0, "too_close_to_tell": 3}, "mean_difference": -0.02, "mean_absolute_difference_as_percent_of_the_mean_size": 6.2, "mean_absolute_difference_in_changes_between_atoms_as_percent_of_their_mean_size": null}, "PBEsol against r²SCAN": {"on_each_atom's_sign": {"agree": 3, "disagree": 0}, "on_each_pair's_order": {"agree": 0, "disagree": 0, "too_close_to_tell": 3}, "mean_difference": 0.01, "mean_absolute_difference_as_percent_of_the_mean_size": 5.2, "mean_absolute_difference_in_changes_between_atoms_as_percent_of_their_mean_size": null}}, "median minutes for one hole on 32 CPUs, with each functional starting from the last one's orbitals": {"PBEsol": 20.9, "r²SCAN": 19.9, "LAK": 24.9}, "run_times": ["single points of the ground state in VASP, in PBEsol, then r²SCAN, then LAK, 2 runs (356 atoms): 5,286 to 7,118 s each on 32 vCPUs (AMD EPYC).", "single points with a core hole in VASP, in PBEsol, then r²SCAN, then LAK, 14 runs (356 atoms): 3,218 to 8,240 s each on 32 vCPUs (AMD EPYC, Intel Xeon)."]}